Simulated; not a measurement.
{"formula": "Mg4V2O9", "space_group": "P-3c1", "property": "lattice thermal conductivity", "of": {"temperature_K": 300}, "method": {"name": "the phonons' Boltzmann equation with three-phonon, four-phonon and isotope scattering, and wave-like tunnelling between branches, on forces from r²SCAN", "program": "The DFT code, phono3py 4.13 and FourPhonon 1.3, with our own scripts for the force constants", "known_error": "In our test of r²SCAN near 300 K on 44 crystals that are bonded in three dimensions, it lay typically 13% above single crystals' measured values and 50% above polycrystals', and one in ten was off by a factor of 2."}, "notes": ["The crystal is taken as perfectly ordered, and any mixing of its elements on one kind of site, as in a solid solution, would usually lower the conductivity, and greatly if their masses differ widely.", "The conductivity is a mean over directions, for the perfect lattice as it is at 0 K, whether or not that survives to this temperature.", "The force constants were fitted to the forces in 48 randomly displaced supercells, with Born charges found by perturbation theory with r²SCAN.", "The strongest bonds set the cubic forces' share, which says little of a loosely held atom.", "The carriers' medians are weighted by the heat that each mode carries, and that of the free path needn't be the product of the other two. These medians follow whichever modes still carry the heat, so more scattering can raise them.", "Branches are counted from the lowest at each wavevector.", "The phonons' mesh has 147 wavevectors, and a listed mode's share of the heat is that of all its equivalent wavevectors together. The modes nearest Γ also stand for the longer waves that the mesh misses, so their shares, and those of the lowest frequencies, depend on the mesh.", "Tunnelling between branches is in the conductivity, and is left out of the shares of the heat and of the medians.", "The grains' walls are taken to scatter every phonon.", "An element's sites are numbered in the order in which the structure lists them.", "Wavevectors q are in the reciprocal axes of the conventional cell.", "The remaining notes are on the crystal's structure and ground state.", "In our tests on thirteen oxides of pentavalent V, the gap in r²SCAN was from 13% narrower than the measured one to 30% wider, and more often wider."], "structure": {"cell": {"a": 5.027, "c": 13.582}, "sites": [["Mg", "4d", "1/3", "2/3", 0.0201], ["Mg", "4d", "1/3", "2/3", 0.3073], ["V", "4c", 0, 0, 0.1448], ["O", "6f", 0.2824, 0, 0.25], ["O", "12g", 0.0303, 0.3304, 0.9133]], "relaxed_in": "r²SCAN", "starting_structure": "a calculated one from the Alexandria database"}, "values": {"conductivity_W_per_m_K": 4.9, "conductivity_by_axis_W_per_m_K": {"a": 4.8, "b": 4.8, "c": 5.2}, "isotopically_pure_conductivity_W_per_m_K": 5.0, "conductivity_in_100_nm_grains_W_per_m_K": 3.8, "frequency_below_which_heat_is_carried_in_100_nm_grains_cm-1": {"50%": 98, "90%": 254}, "percent_of_heat_by_the_lowest_three_branches_in_100_nm_grains": 41, "lattice_thermal_diffusivity_mm2_per_s": 1.6, "isochoric_heat_capacity_MJ_per_m3_K": 3.04, "heat_carriers": {"median_free_path_nm": 29, "median_speed_km_per_s": 4.7, "median_lifetime_ps": 4.7, "percent_of_heat_capacity_that_carries_half_the_heat": 0.43}, "frequency_below_which_heat_is_carried_cm-1": {"50%": 93, "90%": 219}, "percent_of_heat_by_frequency_cm-1": {"0 to 100": 65, "100 to 150": 14, "150 to 200": 9, "200 to 250": 4, "250 to 300": 3, "over 300": 5}, "percent_of_heat_by_branch": {"1": 8, "2": 29, "3": 9, "4": 16, "5": 14, "6": 1, "7 to 90": 23}, "modes_that_carry_the_most_heat": [{"branch": 2, "at": "q = (1/7, 0, 0)", "equivalent_wavevectors": 6, "frequency_cm-1": 52, "speed_km_per_s": 4.8, "lifetime_ps": 16, "percent_of_heat": 10.3}, {"branch": 4, "at": "q = (1/7, 0, 0)", "equivalent_wavevectors": 6, "frequency_cm-1": 97, "speed_km_per_s": 8.4, "lifetime_ps": 5.3, "percent_of_heat": 10.3}, {"branch": 5, "at": "q = (0, 0, 1/3)", "equivalent_wavevectors": 2, "frequency_cm-1": 72, "speed_km_per_s": 8.7, "lifetime_ps": 14, "percent_of_heat": 7.6}, {"branch": 2, "at": "q = (1/7, 0, 1/3)", "equivalent_wavevectors": 6, "frequency_cm-1": 68, "speed_km_per_s": 5.6, "lifetime_ps": 10, "percent_of_heat": 7.1}, {"branch": 2, "at": "q = (0, 1/7, 1/3)", "equivalent_wavevectors": 6, "frequency_cm-1": 68, "speed_km_per_s": 4.7, "lifetime_ps": 12, "percent_of_heat": 6.0}, {"branch": 3, "at": "q = (0, 1/7, 1/3)", "equivalent_wavevectors": 6, "frequency_cm-1": 74, "speed_km_per_s": 4.6, "lifetime_ps": 8.7, "percent_of_heat": 4.1}, {"branch": 5, "at": "q = (1/7, 0, 1/3)", "equivalent_wavevectors": 6, "frequency_cm-1": 112, "speed_km_per_s": 6.8, "lifetime_ps": 3.2, "percent_of_heat": 3.3}, {"branch": 2, "at": "q = (1/7, 1/7, 0)", "equivalent_wavevectors": 6, "frequency_cm-1": 93, "speed_km_per_s": 4.3, "lifetime_ps": 7.8, "percent_of_heat": 2.7}], "heat_capacity_weighted_anharmonic_linewidth_percent_of_frequency": 2.9, "cubic_forces_at_classical_thermal_displacements_percent_of_harmonic": 15, "four_phonon_percent_of_heat_carrying_phonons_scattering": 13, "tunnelling_percent_of_conductivity": 18}, "ground_state": {"method": "r²SCAN", "program": "dft", "energy_above_hull_meV_per_atom": 70, "magnetic_order": "none"}, "notes_on_the_results": {"notes": ["The conductivity would be 15% higher without four-phonon scattering, and unchanged in the relaxation-time approximation.", "Our own correction for the longest sound waves, which phono3py's mesh samples poorly, gives 18% of the conductivity.", "Tunnelling isn't calculated again for the mean values without four-phonon scattering, with one isotope of each element and in grains, but is held at 0.88 W/(m K).", "By the fitted force constants, the lowest optical mode at Γ is 85 cm⁻¹, moving the atoms mostly perpendicular to c, with 46% of its kinetic energy on V, 27% on O (27% on O2) and 26% on Mg (24% on Mg1); and the lowest mode of the waves that double the cell, at A, is 46 cm⁻¹, moving the atoms mostly perpendicular to c, with 39% of its kinetic energy on O (27% on O2 and 12% on O1), 33% on V and 28% on Mg (15% on Mg1 and 12% on Mg2).", "A separate calculation of its harmonic spectrum, by frozen waves, found no imaginary mode at its own wavevectors."]}, "run_times": {"this_property": ["Drawing of randomly displaced supercells: 3 s on 4 vCPUs (AMD EPYC).", "r²SCAN single point, 48 runs: from 11 s (90 atoms, 4 k-points) to 51 s (150 atoms, 2×2×2 k-mesh) on 16 vCPUs (AMD EPYC), summing to 15 min.", "r²SCAN single point, 4 runs (90 atoms, 3 k-points): 23 to 26 s each on 4 vCPUs (AMD EPYC), summing to 98 s.", "r²SCAN DFPT permittivity and Born charges with their ground state (30 atoms, 54 k-points, further k-points of its own for the field's response): 25 s on 16 vCPUs (AMD EPYC).", "phono3py and FourPhonon, phonon Boltzmann transport with three-phonon scattering and randomly sampled four-phonon processes, after a fit of force constants to given forces (30 atoms, 147 three-phonon q-points): 5.0 min on 16 vCPUs (AMD EPYC).", "Together these used 5.6 vCPU-hours."]}}